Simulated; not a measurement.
{"formula": "CrSeS", "space_group": "P-6m2", "property": "effective masses", "method": {"name": "r²SCAN+rVV10 without spin–orbit coupling or phonons, as the bare bands' conductivity masses, averaged over each edge's carriers at 300 K", "program": "The DFT code and BoltzTraP2 26.3.1", "known_error": "Our tests don't cover masses that fail their checks, or that are from a gap under 0.1 eV."}, "notes": ["Carrier masses, by BoltzTraP2 on the DFT code's bands in r²SCAN+rVV10 without spin–orbit coupling, whose gap is 0.06 eV. They are averaged over the carriers in all of a band edge's valleys at 300 K, with one relaxation time, and over magnetic domains. The figures in these notes are only a guide, and aren't given as values.", "Values are capped at 50 mₑ. A heavier mass is only rough, and the interpolation's noise can make it far too light.", "The magnetic cell is 4 times as large as the crystal's primitive cell. That folds the bands, so the next band can be the same one, brought from another wavevector.", "The remaining notes are on the crystal's structure and ground state.", "r²SCAN+rVV10 can choose the wrong magnetic order, or give one to a crystal that really has none."], "caution": "Some of these results are doubtful; see the notes after them.", "values": {"electron_mass_mₑ": null, "hole_mass_mₑ": null}, "structure": {"cell": {"a": 3.211, "c": 12.511}, "sites": [["Cr", "1a", 0, 0, 0], ["Cr", "1b", 0, 0, 0.5], ["Se", "2h", "1/3", "2/3", 0.1274], ["S", "2i", "2/3", "1/3", 0.3855]], "relaxed_in": "r²SCAN+rVV10", "starting_structure": "a calculated one from the Open Quantum Materials Database"}, "ground_state": {"method": "r²SCAN+rVV10", "program": "dft", "energy_above_hull_meV_per_atom": 214, "magnetic_order": "antiferromagnetic"}, "notes_on_the_results": {"notes": ["Electrons: 2.10 mₑ in the ab plane and 130 along c, with a harmonic mean of 3.13. Their density-of-states mass, with all bands and valleys, is 6.81 mₑ. At the edge's own wavevector, the next band of its spin lies 0.39 eV higher. Among the states within 0.1 eV of the edge, that vertical distance falls to about 0.02 eV.", "Holes: 1.62 mₑ in the ab plane and 11.6 along c, with a harmonic mean of 2.27. Their density-of-states mass, with all bands and valleys, is 4.05 mₑ. At the edge's own wavevector, the next band of its spin lies 0.22 eV lower. Among the states within 0.1 eV of the edge, that vertical distance falls to zero.", "With a gap under 0.1 eV the masses are unsure, since a slight error in the levels could close it, or change a light mass greatly.", "The remaining notes are on the crystal's structure and ground state.", "A non-collinear magnetic order, of which none was calculated, is likely to be lower.", "In its magnetic order, a distortion strains the crystal by up to 0.6% and shifts atoms by up to 0.01 Å, which is averaged out in the structure that is given.", "Calculated moments can open a gap as narrow as this crystal's in one that is really a metal, as r²SCAN's do in TaSe₂, though a real gap may also be wider."]}, "run_times": {"this_property": ["r²SCAN+rVV10 single point with band energies, 7 runs (24 atoms, 210 k-points, spin-polarised): from 34 s (bands at 2 k-points) to 5.1 min (bands at 320 k-points) on 16 vCPUs (AMD EPYC), summing to 20 min.", "BoltzTraP2, band interpolation and Boltzmann transport (24 atoms, 14 bands, 684 irreducible k-points): 12 s on 4 vCPUs (Intel Xeon).", "Together these used 5.4 vCPU-hours."]}}